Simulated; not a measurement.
{"film": "amorphous SiOCN with 11% H", "gas": "CH₃OH", "bond": "Si–N", "reaction": "Si–N + CH₃OH → Si–OCH₃ + H–N", "method": "Plane-wave PAW DFT in VASP 6.6.1, at Γ, in fixed periodic cells with one molecule and no spin. The learned potential PET-MAD, with D3(BJ), proposed paths from each bond's roomiest sides, chose the bonds that DFT repeats, and chose the optimiser's steps. r²SCAN+rVV10 converged every minimum and saddle on its own forces at 400 eV, and relaxed down both sides of each saddle. Vibrations, and the energies that an outcome or a doubt quotes, are also at those settings. The other energies are single points at those structures, at 600 eV and with harder PAW datasets for most non-metals, in r²SCAN+rVV10, r²SCAN, rev-vdW-DF2 and PBE0-D3(BJ), of which the last three may prefer other structures. The top and the products were also tried as a triplet and with opposed spins, in r²SCAN+rVV10.", "cells": "The film is modelled by 5 periodic cells, with no surface, which were chosen from 12 for a low energy and a wide gap. Each was built from chosen groups, with no dangling bond, by Wooten, Winer and Weaire's bond switching on our own rough springs, at a chosen 2.25 g/cm³, so its chemistry is assumed, and a deposited film has more defects. The learned potential PET-MAD-S 1.6 then relaxed each, with or without a brief anneal, and kept whichever of 40 or more local disturbances lowered it, and r²SCAN+rVV10 relaxed it to zero stress. This record uses 3 of them, with their atoms relaxed again in VASP.", "atoms_in_a_cell": {"Si": 40, "O": 40, "N": 18, "C": 10, "H": 14}, "check_against_measurements": "These reactions missed our check against the literature, which is thin, and covers only H₂O and H₂ at Si–O, Ge–O, Si–Si and Si–N. With zero-point energies, r²SCAN+rVV10's lowest energies of reaction were 0.5 to 1.6 eV under four measured enthalpies, in silica, a sodium silicate and amorphous silicon, with one sign right. That mean error of 1.1 eV, or 530% of their size, misses both our first mark of 35% and the looser 0.3 eV that replaced it. Looking afterwards, we found each measured value between our lowest and typical ones, so these quickly made cells' most strained bonds are probably weaker than those that such measurements see. Only two of three measured orders were right, as H₂ came out harder to free from silicon than from its nitride. Two barriers met their mark of 25% on average, which says little: H₂'s release from silicon was 36% too high, and SiO₂'s typical barrier for H₂O matched a value that a model only extrapolates from the growth of cracks.", "known_errors": "In 14 such reactions of small molecules, all four functionals put the top too low against CCSD(T), by 0.16 to 0.23 eV on average (12 to 18%). So their agreement doesn't bound the error, and a rate may be 10³ to 10⁴ times too high at 25 °C, though tunnelling would raise the true one. Their energies of reaction were 0.03 to 0.05 eV off (4 to 8%). At 26 bonds in films, none of them a sulphide or selenide, our second DFT code agreed in r²SCAN+rVV10 to about 0.01 eV (1 to 2%). So did a 2×2×2 mesh, but for In₂O₃ and silicon's Si–Si, where it was 0.05 to 0.08 eV higher (3 to 13%). The search can miss the molecule's lowest pose near a bond, which leaves a barrier too low. The rest is by the learned potential. In a cell twice as wide, tops moved by 0.05 eV on average (3%) and products by 0.08 eV (13%), mostly down. The choice of random bonds leaves a typical value unsure by about 0.2 eV (11% of a top, and 27% of an energy of reaction), and a lowest value depends on these cells' few most strained bonds. In eight cases of silicon's compounds with no metal, a search with twice the effort moved no lowest or median top or energy of reaction by over 0.07 eV (7% of their mean size).", "definitions": "The molecule H–Y splits across one of the film's bonds M–X, to give M–Y and X–H. Here M is Si, X is N, and Y is the molecule's O. Energies over the free gas include the strain of making room in a cell of fixed volume, which a surface would spare, and which can outweigh the bonds' own energies in a dense film or for a large molecule. The molecule reacts alone, inside the film. A second molecule, a surface, a charge or a radical can lower the barrier greatly. Other reactions, as where H goes to an atom that isn't bonded to M, weren't searched, and may be easier or end lower. These products too may lie lower once they have moved further apart. The top is the path's highest saddle, and the barrier counts from the lowest minimum found before it, which is usually the intact molecule near the bond or bound to M. Its way through the film to that minimum isn't included, and may be the slower step. The potential also proposed other forms of the molecule and of the products near the path's two ends, and the ways between those and the path weren't followed. The energy of reaction is that of the products' lowest form found. Where the film relaxed lower once the gas was taken away, energies count from that. Rates are for one bond, by harmonic transition-state theory, with no tunnelling or back reaction. Only the molecule, M, X and X's own H vibrate, none more softly than 60 cm⁻¹. A prefactor goes with the barrier as given, and so holds the zero-point term. The rate at 1 bar is the rate once there times the chance that a molecule is there, in equilibrium with an ideal gas, and free energies have each gas at 1 bar. The film needn't last at these temperatures.", "search": "The cells have 150 such bonds. The potential searched 24 at random, and 24 more whose tops or products were their cell's lowest in a quicker look at the rest. At the random ones it found a saddle at 20, products that didn't last at 3 and no path at 1. Those counts aren't DFT's. At each bond with a barrier the potential then tried eight more poses of the intact molecule, and any in which the film had moved far or settled was passed over. DFT relaxed the lowest if it looked likely to add at least 0.08 eV and a tenth to the barrier, beyond any lasting change of the film at the path's start. ", "summary_eV": {"the lowest top over the free gas": {"r²SCAN+rVV10": 0.04, "r²SCAN": 0.41, "rev-vdW-DF2": 0.05, "PBE0-D3(BJ)": 0.12, "note": "M and X stay bonded."}, "the barrier at the bond with the lowest top": {"r²SCAN+rVV10": 1.03, "r²SCAN": 1.03, "rev-vdW-DF2": 0.97, "PBE0-D3(BJ)": 1.11, "note": "M and X stay bonded."}, "the lowest energy of reaction": {"r²SCAN+rVV10": -1.5, "r²SCAN": -1.11, "rev-vdW-DF2": -1.23, "PBE0-D3(BJ)": -1.39}, "a typical top over the free gas": {"r²SCAN+rVV10": 2.07, "r²SCAN": 2.49, "rev-vdW-DF2": 2.17, "PBE0-D3(BJ)": 2.08, "note": "It's over 3 bonds. M and X stay bonded at 2 of them. A doubt at one of them: The path's own end is only 0.16 eV under its top, so the way on to the products' lowest form may pass higher."}, "a typical barrier": {"r²SCAN+rVV10": 2.74, "r²SCAN": 2.77, "rev-vdW-DF2": 2.73, "PBE0-D3(BJ)": 2.71, "note": "It's over 3 bonds. M and X stay bonded at 2 of them. A doubt at one of them: The path's own end is only 0.16 eV under its top, so the way on to the products' lowest form may pass higher."}, "a typical energy of reaction": {"r²SCAN+rVV10": 1.16, "r²SCAN": 1.57, "rev-vdW-DF2": 1.28, "PBE0-D3(BJ)": 1.2, "note": "It's over 3 bonds. M and X stay bonded at 2 of them."}}, "methods_agree_on": {"the sign of the lowest energy of reaction": true, "the sign of a typical energy of reaction": true, "the order of the bonds' tops": true, "the order of their energies of reaction": true}, "bonds": [{"cell": 2, "atoms_M_and_X": [2, 90], "chosen_for": "low products", "outcome": "The path has one saddle. The barrier counts from another minimum of the molecule's, which lies 0.19 eV under the path's start. That minimum was found close by in another search, which may not be among these runs.", "over_the_free_gas_and_the_bare_film_eV": {"before the top": {"r²SCAN+rVV10": -0.98, "r²SCAN": -0.62, "rev-vdW-DF2": -0.93, "PBE0-D3(BJ)": -0.99}, "top": {"r²SCAN+rVV10": 0.8, "r²SCAN": 1.19, "rev-vdW-DF2": 0.83, "PBE0-D3(BJ)": 0.86}, "products": {"r²SCAN+rVV10": -1.5, "r²SCAN": -1.11, "rev-vdW-DF2": -1.23, "PBE0-D3(BJ)": -1.39}}, "barrier_eV": {"r²SCAN+rVV10": 1.78, "r²SCAN": 1.81, "rev-vdW-DF2": 1.75, "PBE0-D3(BJ)": 1.84}, "r²SCAN+rVV10": {"zero-point_energies_to_add_eV": {"before the top": 0.06, "top": -0.06, "products": 0.08}, "top's_imaginary_wavenumber_with_the_rest_of_the_film_held_per_cm": 886, "bare_film": {"M's_neighbours_Å": "O 1.62, O 1.65, N 1.69, N 1.75", "X's_neighbours_Å": "Si 1.75, Si 1.78, Si 1.80", "angles_at_X_from_M_degrees": [125, 126], "distances_Å": {"M–X": 1.75}, "Bader_charges": {"M": 3.18, "X": -2.29}, "gap_at_Γ_eV": {"r²SCAN+rVV10": 4.34, "PBE0-D3(BJ)": 6.04}}, "before the top": {"distances_Å": {"M–X": 1.75, "M–Y": 3.65, "Y–H": 0.99, "X–H": 4.39}, "Bader_charges": {"M": 3.18, "X": -2.29, "Y": -1.22, "H": 0.64}, "Y's_neighbours_Å": "H 0.99, C 1.43", "gap_at_Γ_eV": {"r²SCAN+rVV10": 4.38, "PBE0-D3(BJ)": 6.07}}, "top": {"distances_Å": {"M–X": 1.9, "M–Y": 1.95, "Y–H": 1.29, "X–H": 1.22}, "Bader_charges": {"M": 3.18, "X": -2.14, "Y": -1.3, "H": 0.53}, "gap_at_Γ_eV": {"r²SCAN+rVV10": 4.48, "PBE0-D3(BJ)": 6.18}}, "products": {"distances_Å": {"M–X": 3.33, "M–Y": 1.61, "Y–H": 3.22, "X–H": 1.01}, "Bader_charges": {"M": 3.21, "X": -2.01, "Y": -1.38, "H": 0.47}, "Y's_neighbours_Å": "C 1.44, Si 1.61", "gap_at_Γ_eV": {"r²SCAN+rVV10": 4.38, "PBE0-D3(BJ)": 6.05}}, "atoms_about_M_at_the_top_Å": "Si(M) 0.00 0.00 0.00; O -1.59 0.13 -0.34; N 1.13 -0.06 1.28; O -0.18 -1.72 0.10; N(X) 0.85 0.69 -1.56; O(Y) 0.05 1.94 0.17; H(H) 0.89 1.62 -0.77; H 1.44 0.86 1.60; C 0.04 2.75 1.34; H -0.70 2.37 2.05; Si -0.13 1.72 -2.73; Si 2.43 0.27 -2.30; H 1.02 2.76 1.83; H -0.24 3.78 1.07; O 2.06 -0.77 -3.52; O 0.58 3.22 -2.72; H 3.03 3.34 -0.12; N 2.89 1.76 -3.04", "rates": {"25 °C": {"log10_prefactor_per_s": 14.0, "log10_rate_once_there_per_s": -16.1, "log10_rate_at_1_bar_per_s": -16.1, "its_range_over_the_methods": [-17.1, -15.6], "free_energy_of_reaction_eV": -0.87}, "400 °C": {"log10_prefactor_per_s": 13.0, "log10_rate_once_there_per_s": -0.4, "log10_rate_at_1_bar_per_s": -1.7, "its_range_over_the_methods": [-4.5, -1.7], "free_energy_of_reaction_eV": -0.18}, "900 °C": {"log10_prefactor_per_s": 12.7, "log10_rate_once_there_per_s": 5.0, "log10_rate_at_1_bar_per_s": 1.1, "its_range_over_the_methods": [-0.6, 1.1], "free_energy_of_reaction_eV": 0.69}}}}, {"cell": 2, "atoms_M_and_X": [3, 90], "chosen_for": "being typical", "outcome": "The path has one saddle. The barrier counts from another minimum of the molecule's, which lies 0.93 eV under the path's start. That minimum was found close by in another search, which may not be among these runs. The products' lowest form is 0.38 eV under the path's own end. M and X stay bonded in the products.", "over_the_free_gas_and_the_bare_film_eV": {"before the top": {"r²SCAN+rVV10": -0.98, "r²SCAN": -0.62, "rev-vdW-DF2": -0.93, "PBE0-D3(BJ)": -0.99}, "top": {"r²SCAN+rVV10": 2.09, "r²SCAN": 2.48, "rev-vdW-DF2": 2.25, "PBE0-D3(BJ)": 2.03}, "products": {"r²SCAN+rVV10": 1.53, "r²SCAN": 1.94, "rev-vdW-DF2": 1.63, "PBE0-D3(BJ)": 1.53}}, "barrier_eV": {"r²SCAN+rVV10": 3.07, "r²SCAN": 3.1, "rev-vdW-DF2": 3.17, "PBE0-D3(BJ)": 3.02}, "r²SCAN+rVV10": {"zero-point_energies_to_add_eV": {"before the top": 0.06, "top": -0.01, "products": 0.09}, "top's_imaginary_wavenumber_with_the_rest_of_the_film_held_per_cm": 783, "bare_film": {"M's_neighbours_Å": "O 1.65, N 1.73, N 1.78, C 1.86", "X's_neighbours_Å": "Si 1.75, Si 1.78, Si 1.80", "angles_at_X_from_M_degrees": [109, 126], "distances_Å": {"M–X": 1.78}, "Bader_charges": {"M": 3.05, "X": -2.29}, "gap_at_Γ_eV": {"r²SCAN+rVV10": 4.34, "PBE0-D3(BJ)": 6.04}}, "before the top": {"distances_Å": {"M–X": 1.78, "M–Y": 4.22, "Y–H": 0.99, "X–H": 4.39}, "Bader_charges": {"M": 3.05, "X": -2.29, "Y": -1.22, "H": 0.64}, "Y's_neighbours_Å": "H 0.99, C 1.43", "gap_at_Γ_eV": {"r²SCAN+rVV10": 4.38, "PBE0-D3(BJ)": 6.07}}, "top": {"distances_Å": {"M–X": 1.95, "M–Y": 1.91, "Y–H": 1.27, "X–H": 1.22}, "Bader_charges": {"M": 3.07, "X": -2.14, "Y": -1.32, "H": 0.55}, "gap_at_Γ_eV": {"r²SCAN+rVV10": 4.52, "PBE0-D3(BJ)": 6.22}}, "products": {"distances_Å": {"M–X": 1.94, "M–Y": 1.79, "Y–H": 3.36, "X–H": 1.04}, "Bader_charges": {"M": 3.08, "X": -2.04, "Y": -1.36, "H": 0.48}, "Y's_neighbours_Å": "C 1.42, Si 1.79", "gap_at_Γ_eV": {"r²SCAN+rVV10": 4.37, "PBE0-D3(BJ)": 6.05}}, "atoms_about_M_at_the_top_Å": "Si(M) 0.00 0.00 0.00; O -0.42 -1.03 -1.31; N 0.38 1.42 -0.93; C 1.46 -0.93 0.64; O(Y) 0.02 1.02 1.62; N(X) -1.85 0.28 0.56; H(H) -1.22 0.95 1.35; H 1.27 -2.01 0.62; H 1.71 -0.67 1.67; Si -0.30 1.44 -2.51; Si 1.25 2.74 -0.34; Si -2.68 1.33 -0.67; C 0.80 0.97 2.80; Si -2.60 -0.69 1.86; H 0.73 0.00 3.29; H 1.85 1.18 2.58; O -1.95 2.81 -0.65; O -2.86 -1.72 -1.42; N 1.46 3.07 1.29; H 0.62 3.15 1.85; N -1.76 -0.49 3.32; H 0.43 1.73 3.49; H -1.64 0.47 3.65; O -4.12 -0.20 1.76", "rates": {"25 °C": {"log10_prefactor_per_s": 12.5, "log10_rate_once_there_per_s": -39.4, "log10_rate_at_1_bar_per_s": -39.4, "its_range_over_the_methods": [-41.1, -38.6], "free_energy_of_reaction_eV": 2.2}, "400 °C": {"log10_prefactor_per_s": 11.7, "log10_rate_once_there_per_s": -11.3, "log10_rate_at_1_bar_per_s": -12.6, "its_range_over_the_methods": [-15.5, -12.2], "free_energy_of_reaction_eV": 2.96}, "900 °C": {"log10_prefactor_per_s": 11.4, "log10_rate_once_there_per_s": -1.7, "log10_rate_at_1_bar_per_s": -5.7, "its_range_over_the_methods": [-7.4, -5.5], "free_energy_of_reaction_eV": 3.92}}}, "doubts": ["Some of these results are doubtful; see the notes after them."], "notes_on_the_results": {"doubts": ["The path's own end is only 0.16 eV under its top, so the way on to the products' lowest form may pass higher."]}}, {"cell": 2, "atoms_M_and_X": [4, 82], "chosen_for": "being typical", "outcome": "The path has one saddle.", "over_the_free_gas_and_the_bare_film_eV": {"before the top": {"r²SCAN+rVV10": -0.78, "r²SCAN": -0.41, "rev-vdW-DF2": -0.71, "PBE0-D3(BJ)": -0.73}, "top": {"r²SCAN+rVV10": 1.73, "r²SCAN": 2.17, "rev-vdW-DF2": 1.85, "PBE0-D3(BJ)": 1.79}, "products": {"r²SCAN+rVV10": 0.97, "r²SCAN": 1.4, "rev-vdW-DF2": 1.15, "PBE0-D3(BJ)": 1.05}}, "barrier_eV": {"r²SCAN+rVV10": 2.51, "r²SCAN": 2.58, "rev-vdW-DF2": 2.56, "PBE0-D3(BJ)": 2.52}, "r²SCAN+rVV10": {"zero-point_energies_to_add_eV": {"before the top": 0.05, "top": 0.0, "products": 0.13}, "top's_imaginary_wavenumber_with_the_rest_of_the_film_held_per_cm": 663, "bare_film": {"M's_neighbours_Å": "O 1.61, O 1.62, N 1.74, N 1.78", "X's_neighbours_Å": "Si 1.73, Si 1.74, Si 1.74", "angles_at_X_from_M_degrees": [107, 124], "distances_Å": {"M–X": 1.74}, "Bader_charges": {"M": 3.18, "X": -2.32}, "gap_at_Γ_eV": {"r²SCAN+rVV10": 4.34, "PBE0-D3(BJ)": 6.04}}, "before the top": {"distances_Å": {"M–X": 1.75, "M–Y": 5.74, "Y–H": 0.97, "X–H": 4.34}, "Bader_charges": {"M": 3.17, "X": -2.32, "Y": -1.19, "H": 0.63}, "Y's_neighbours_Å": "H 0.97, C 1.43", "gap_at_Γ_eV": {"r²SCAN+rVV10": 4.34, "PBE0-D3(BJ)": 6.03}}, "top": {"distances_Å": {"M–X": 1.97, "M–Y": 1.92, "Y–H": 1.21, "X–H": 1.23}, "Bader_charges": {"M": 3.17, "X": -2.21, "Y": -1.27, "H": 0.56}, "gap_at_Γ_eV": {"r²SCAN+rVV10": 4.31, "PBE0-D3(BJ)": 6.0}}, "products": {"distances_Å": {"M–X": 2.87, "M–Y": 1.63, "Y–H": 2.19, "X–H": 1.01}, "Bader_charges": {"M": 3.21, "X": -1.99, "Y": -1.44, "H": 0.45}, "Y's_neighbours_Å": "C 1.41, Si 1.63", "gap_at_Γ_eV": {"r²SCAN+rVV10": 4.24, "PBE0-D3(BJ)": 5.93}}, "atoms_about_M_at_the_top_Å": "Si(M) 0.00 0.00 0.00; O -1.58 -0.36 -0.16; O 0.37 1.30 -0.92; N 1.17 -0.97 -1.04; O(Y) -0.07 1.21 1.49; N(X) 0.31 -1.01 1.66; H(H) -0.02 0.12 2.01; Si 2.69 -0.18 -0.83; Si 1.99 -1.45 1.61; C 1.12 1.70 2.13; Si -0.33 2.72 -1.09; O 2.83 -0.30 0.79; H 1.79 2.20 1.42; H 1.67 0.89 2.60; Si -0.83 -2.00 2.49; N 1.92 -2.90 0.74; C -2.00 -2.79 1.21; O -2.70 1.92 1.75; O 0.16 3.81 0.02; H 0.82 2.38 2.92; H -2.01 -0.20 3.84; C -1.57 -1.19 3.96; N 2.82 -1.64 3.07; O 0.02 -3.14 3.34; O -1.03 3.88 2.34", "rates": {"25 °C": {"log10_prefactor_per_s": 11.8, "log10_rate_once_there_per_s": -30.7, "log10_rate_at_1_bar_per_s": -30.7, "its_range_over_the_methods": [-33.6, -30.7], "free_energy_of_reaction_eV": 1.67}, "400 °C": {"log10_prefactor_per_s": 11.1, "log10_rate_once_there_per_s": -7.7, "log10_rate_at_1_bar_per_s": -9.9, "its_range_over_the_methods": [-13.1, -9.9], "free_energy_of_reaction_eV": 2.41}, "900 °C": {"log10_prefactor_per_s": 10.8, "log10_rate_once_there_per_s": 0.0, "log10_rate_at_1_bar_per_s": -4.1, "its_range_over_the_methods": [-6.0, -4.1], "free_energy_of_reaction_eV": 3.35}}}}, {"cell": 2, "atoms_M_and_X": [13, 83], "chosen_for": "a low top", "outcome": "The path has one saddle. The barrier counts from another minimum of the molecule's, which lies 0.19 eV under the path's start. That minimum was found close by in another search, which may not be among these runs. M and X stay bonded in the products.", "over_the_free_gas_and_the_bare_film_eV": {"before the top": {"r²SCAN+rVV10": -0.98, "r²SCAN": -0.62, "rev-vdW-DF2": -0.93, "PBE0-D3(BJ)": -0.99}, "top": {"r²SCAN+rVV10": 0.04, "r²SCAN": 0.41, "rev-vdW-DF2": 0.05, "PBE0-D3(BJ)": 0.12}, "products": {"r²SCAN+rVV10": -0.25, "r²SCAN": 0.12, "rev-vdW-DF2": -0.19, "PBE0-D3(BJ)": -0.18}}, "barrier_eV": {"r²SCAN+rVV10": 1.03, "r²SCAN": 1.03, "rev-vdW-DF2": 0.97, "PBE0-D3(BJ)": 1.11}, "r²SCAN+rVV10": {"zero-point_energies_to_add_eV": {"before the top": 0.06, "top": -0.07, "products": 0.06}, "top's_imaginary_wavenumber_with_the_rest_of_the_film_held_per_cm": 917, "bare_film": {"M's_neighbours_Å": "O 1.62, N 1.72, N 1.74, N 1.74", "X's_neighbours_Å": "Si 1.74, Si 1.74, Si 1.78", "angles_at_X_from_M_degrees": [110, 115], "distances_Å": {"M–X": 1.74}, "Bader_charges": {"M": 3.14, "X": -2.31}, "gap_at_Γ_eV": {"r²SCAN+rVV10": 4.34, "PBE0-D3(BJ)": 6.04}}, "before the top": {"distances_Å": {"M–X": 1.73, "M–Y": 3.61, "Y–H": 0.99, "X–H": 3.48}, "Bader_charges": {"M": 3.14, "X": -2.31, "Y": -1.22, "H": 0.64}, "Y's_neighbours_Å": "H 0.99, C 1.43", "gap_at_Γ_eV": {"r²SCAN+rVV10": 4.38, "PBE0-D3(BJ)": 6.07}}, "top": {"distances_Å": {"M–X": 1.88, "M–Y": 1.91, "Y–H": 1.27, "X–H": 1.23}, "Bader_charges": {"M": 3.16, "X": -2.19, "Y": -1.3, "H": 0.57}, "gap_at_Γ_eV": {"r²SCAN+rVV10": 4.34, "PBE0-D3(BJ)": 6.04}}, "products": {"distances_Å": {"M–X": 1.93, "M–Y": 1.75, "Y–H": 1.84, "X–H": 1.03}, "Bader_charges": {"M": 3.16, "X": -2.06, "Y": -1.37, "H": 0.51}, "Y's_neighbours_Å": "C 1.41, Si 1.75", "gap_at_Γ_eV": {"r²SCAN+rVV10": 4.26, "PBE0-D3(BJ)": 5.96}}, "atoms_about_M_at_the_top_Å": "Si(M) 0.00 0.00 0.00; O -1.48 -0.66 0.21; N 1.21 -1.05 -0.64; N 0.54 -0.13 1.78; N(X) -0.22 1.87 0.08; O(Y) -0.42 0.58 -1.77; H(H) -0.55 1.63 -1.08; H 1.45 -0.87 -1.61; Si 1.34 2.63 0.34; C -1.42 0.01 -2.62; H -1.88 -0.87 -2.14; Si 0.31 -1.65 2.48; O 2.44 1.72 -0.44; Si 0.62 1.29 2.72; Si -1.39 2.55 1.26; O 1.47 2.46 1.93; N -1.03 1.86 2.79; H -2.20 0.75 -2.82; H -0.97 -0.29 -3.58; O -2.95 2.29 0.91; O -0.98 4.10 1.11; O 1.50 4.14 -0.19", "rates": {"25 °C": {"log10_prefactor_per_s": 14.3, "log10_rate_once_there_per_s": -3.0, "log10_rate_at_1_bar_per_s": -3.0, "its_range_over_the_methods": [-4.4, -2.2], "free_energy_of_reaction_eV": 0.35}, "400 °C": {"log10_prefactor_per_s": 13.3, "log10_rate_once_there_per_s": 5.6, "log10_rate_at_1_bar_per_s": 4.3, "its_range_over_the_methods": [1.5, 4.3], "free_energy_of_reaction_eV": 1.03}, "900 °C": {"log10_prefactor_per_s": 13.0, "log10_rate_once_there_per_s": 8.5, "log10_rate_at_1_bar_per_s": 4.6, "its_range_over_the_methods": [3.0, 4.6], "free_energy_of_reaction_eV": 1.88}}}}, {"cell": 2, "atoms_M_and_X": [13, 103], "chosen_for": "a low top", "outcome": "The path has one saddle. M and X stay bonded in the products.", "over_the_free_gas_and_the_bare_film_eV": {"before the top": {"r²SCAN+rVV10": -0.98, "r²SCAN": -0.62, "rev-vdW-DF2": -0.93, "PBE0-D3(BJ)": -0.99}, "top": {"r²SCAN+rVV10": 0.07, "r²SCAN": 0.43, "rev-vdW-DF2": 0.06, "PBE0-D3(BJ)": 0.11}, "products": {"r²SCAN+rVV10": -0.7, "r²SCAN": -0.32, "rev-vdW-DF2": -0.65, "PBE0-D3(BJ)": -0.65}}, "barrier_eV": {"r²SCAN+rVV10": 1.05, "r²SCAN": 1.05, "rev-vdW-DF2": 0.99, "PBE0-D3(BJ)": 1.1}, "r²SCAN+rVV10": {"zero-point_energies_to_add_eV": {"before the top": 0.07, "top": -0.05, "products": 0.1}, "top's_imaginary_wavenumber_with_the_rest_of_the_film_held_per_cm": 1064, "bare_film": {"M's_neighbours_Å": "O 1.62, N 1.72, N 1.74, N 1.74", "X's_neighbours_Å": "H 1.02, Si 1.72, Si 1.73", "angles_at_X_from_M_degrees": [116, 116], "distances_Å": {"M–X": 1.72}, "Bader_charges": {"M": 3.14, "X": -2.0}, "gap_at_Γ_eV": {"r²SCAN+rVV10": 4.34, "PBE0-D3(BJ)": 6.04}}, "before the top": {"distances_Å": {"M–X": 1.74, "M–Y": 3.61, "Y–H": 0.99, "X–H": 1.79}, "Bader_charges": {"M": 3.14, "X": -1.96, "Y": -1.22, "H": 0.64}, "Y's_neighbours_Å": "H 0.99, C 1.43", "gap_at_Γ_eV": {"r²SCAN+rVV10": 4.38, "PBE0-D3(BJ)": 6.07}}, "top": {"distances_Å": {"M–X": 1.86, "M–Y": 1.9, "Y–H": 1.17, "X–H": 1.34}, "Bader_charges": {"M": 3.15, "X": -1.87, "Y": -1.31, "H": 0.59}, "gap_at_Γ_eV": {"r²SCAN+rVV10": 4.38, "PBE0-D3(BJ)": 6.07}}, "products": {"distances_Å": {"M–X": 1.93, "M–Y": 1.71, "Y–H": 2.09, "X–H": 1.03}, "Bader_charges": {"M": 3.16, "X": -1.71, "Y": -1.38, "H": 0.48}, "Y's_neighbours_Å": "C 1.42, Si 1.71", "gap_at_Γ_eV": {"r²SCAN+rVV10": 4.33, "PBE0-D3(BJ)": 6.03}}, "atoms_about_M_at_the_top_Å": "Si(M) 0.00 0.00 0.00; O -1.40 -0.81 0.15; N -0.21 1.75 0.03; N(X) 1.44 -1.02 -0.59; N 0.55 -0.18 1.77; O(Y) -0.12 -0.07 -1.90; H(H) 0.92 -0.60 -1.75; H 2.28 -0.51 -0.33; Si 1.30 2.55 0.27; O 2.45 1.67 -0.50; C -0.64 0.86 -2.84; Si 1.50 -2.67 -0.05; H -1.59 1.25 -2.47; O 1.02 -2.79 1.48; H 0.05 1.69 -3.01; O 0.47 -3.53 -0.90; H -0.83 0.33 -3.79; H -0.35 -2.69 -2.96; O 2.90 1.16 -3.04; O 2.99 -3.26 -0.24; H 1.34 -0.25 -4.45", "rates": {"25 °C": {"log10_prefactor_per_s": 14.4, "log10_rate_once_there_per_s": -3.4, "log10_rate_at_1_bar_per_s": -3.4, "its_range_over_the_methods": [-4.1, -2.3], "free_energy_of_reaction_eV": -0.07}, "400 °C": {"log10_prefactor_per_s": 13.5, "log10_rate_once_there_per_s": 5.6, "log10_rate_at_1_bar_per_s": 4.1, "its_range_over_the_methods": [1.4, 4.2], "free_energy_of_reaction_eV": 0.59}, "900 °C": {"log10_prefactor_per_s": 13.2, "log10_rate_once_there_per_s": 8.6, "log10_rate_at_1_bar_per_s": 4.5, "its_range_over_the_methods": [2.9, 4.5], "free_energy_of_reaction_eV": 1.44}}}}, {"cell": 2, "atoms_M_and_X": [28, 94], "chosen_for": "being typical", "outcome": "The path has one saddle. The products' lowest form is 0.83 eV under the path's own end. M and X stay bonded in the products.", "over_the_free_gas_and_the_bare_film_eV": {"before the top": {"r²SCAN+rVV10": -0.25, "r²SCAN": 0.17, "rev-vdW-DF2": -0.06, "PBE0-D3(BJ)": -0.17}, "top": {"r²SCAN+rVV10": 2.39, "r²SCAN": 2.81, "rev-vdW-DF2": 2.4, "PBE0-D3(BJ)": 2.42}, "products": {"r²SCAN+rVV10": 0.96, "r²SCAN": 1.39, "rev-vdW-DF2": 1.06, "PBE0-D3(BJ)": 1.01}}, "barrier_eV": {"r²SCAN+rVV10": 2.63, "r²SCAN": 2.64, "rev-vdW-DF2": 2.47, "PBE0-D3(BJ)": 2.6}, "r²SCAN+rVV10": {"zero-point_energies_to_add_eV": {"before the top": 0.1, "top": -0.01, "products": 0.13}, "top's_imaginary_wavenumber_with_the_rest_of_the_film_held_per_cm": 1161, "bare_film": {"M's_neighbours_Å": "O 1.63, O 1.63, N 1.72, N 1.73", "X's_neighbours_Å": "Si 1.72, Si 1.78, Si 1.80", "angles_at_X_from_M_degrees": [122, 127], "distances_Å": {"M–X": 1.72}, "Bader_charges": {"M": 3.18, "X": -2.3}, "gap_at_Γ_eV": {"r²SCAN+rVV10": 4.34, "PBE0-D3(BJ)": 6.04}}, "before the top": {"distances_Å": {"M–X": 1.73, "M–Y": 4.31, "Y–H": 0.97, "X–H": 3.5}, "Bader_charges": {"M": 3.18, "X": -2.3, "Y": -1.19, "H": 0.63}, "Y's_neighbours_Å": "H 0.97, C 1.41", "gap_at_Γ_eV": {"r²SCAN+rVV10": 4.39, "PBE0-D3(BJ)": 6.08}}, "top": {"distances_Å": {"M–X": 1.86, "M–Y": 1.99, "Y–H": 1.25, "X–H": 1.29}, "Bader_charges": {"M": 3.18, "X": -2.15, "Y": -1.33, "H": 0.52}, "other_bonds_changed": {"made": {"Si–O(Y)": 1}}, "gap_at_Γ_eV": {"r²SCAN+rVV10": 4.26, "PBE0-D3(BJ)": 5.95}}, "products": {"distances_Å": {"M–X": 1.89, "M–Y": 1.75, "Y–H": 3.46, "X–H": 1.04}, "Bader_charges": {"M": 3.2, "X": -2.02, "Y": -1.43, "H": 0.48}, "Y's_neighbours_Å": "C 1.42, Si 1.75, Si 1.99", "other_bonds_changed": {"made": {"Si–O(Y)": 1}}, "gap_at_Γ_eV": {"r²SCAN+rVV10": 4.07, "PBE0-D3(BJ)": 5.76}}, "atoms_about_M_at_the_top_Å": "Si(M) 0.00 0.00 0.00; O -0.69 -0.94 1.16; O -1.31 0.14 -0.99; N 1.57 -0.77 0.10; N(X) 0.42 1.70 0.63; H(H) 0.94 1.55 -0.54; O(Y) 0.90 0.84 -1.56; Si 2.69 -0.10 -1.15; Si -0.72 -0.83 2.76; C 0.42 1.34 -2.81; H 1.24 -1.13 -2.76; Si -0.18 3.25 -0.13; H -0.43 1.99 -2.65; Si 1.44 2.16 2.12; H 0.16 0.51 -3.47; O 3.06 1.52 -0.80; O -1.39 3.14 -1.19; C 2.30 -0.85 -2.85; N 1.23 3.65 -0.99; H 1.23 1.91 -3.27; Si 2.71 3.03 -0.37; H 2.27 0.01 -3.52; N 2.55 3.23 1.34; N 0.26 2.97 3.15; O -0.74 4.25 1.03; H 1.24 4.26 -1.79", "rates": {"25 °C": {"log10_prefactor_per_s": 14.0, "log10_rate_once_there_per_s": -30.5, "log10_rate_at_1_bar_per_s": -37.1, "its_range_over_the_methods": [-44.3, -37.1], "free_energy_of_reaction_eV": 1.67}, "400 °C": {"log10_prefactor_per_s": 13.0, "log10_rate_once_there_per_s": -6.7, "log10_rate_at_1_bar_per_s": -14.8, "its_range_over_the_methods": [-17.9, -14.8], "free_energy_of_reaction_eV": 2.44}, "900 °C": {"log10_prefactor_per_s": 12.7, "log10_rate_once_there_per_s": 1.4, "log10_rate_at_1_bar_per_s": -6.9, "its_range_over_the_methods": [-8.8, -6.9], "free_energy_of_reaction_eV": 3.43}}}}], "run_times": ["r²SCAN+rVV10 relaxation of the film alone, in VASP, 3 runs (122 atoms): 182 to 243 s each on 16 vCPUs (AMD EPYC, Intel Xeon).", "a search for the reaction's paths with the learned potential PET-MAD and D3(BJ), 3 runs (128 atoms): 3,777 to 4,526 s each on 8 vCPUs (Intel Xeon).", "r²SCAN+rVV10 search for the saddle and its two sides, in VASP, with the learned potential PET-MAD choosing the steps, 6 runs (128 atoms): 1,203 to 3,858 s each on 16 vCPUs (AMD EPYC, Intel Xeon).", "r²SCAN+rVV10 relaxation of the products, in VASP, with the learned potential PET-MAD choosing the steps, 6 runs (128 atoms): 178 to 256 s each on 16 vCPUs (AMD EPYC, Intel Xeon).", "r²SCAN+rVV10 relaxation of the film once the gas is taken out, in VASP, with the learned potential PET-MAD choosing the steps, 6 runs (122 atoms): 223 to 407 s each on 16 vCPUs (AMD EPYC, Intel Xeon).", "a search for the molecule's other poses with the learned potential PET-MAD and D3(BJ), 6 runs (128 atoms): 111 to 174 s each on 4 vCPUs (AMD EPYC, Intel Xeon).", "single points in r²SCAN+rVV10, then rev-vdW-DF2, then r²SCAN, then PBE0-D3(BJ), in VASP, 17 runs (6 to 128 atoms): 226 to 2,296 s each on 16 vCPUs (AMD EPYC, Intel Xeon).", "r²SCAN+rVV10 vibrations of the reacting atoms, by finite differences, in VASP, 24 runs (122 to 128 atoms): 544 to 3,908 s each on 16 vCPUs (AMD EPYC, Intel Xeon).", "r²SCAN+rVV10 single points with no spin, opposed spins and as a triplet, in VASP, 12 runs (128 atoms): 484 to 834 s each on 16 vCPUs (AMD EPYC, Intel Xeon).", "r²SCAN+rVV10 relaxation and vibrations of the free gas, in VASP (6 atoms): 964 s on 16 vCPUs (AMD EPYC)."]}